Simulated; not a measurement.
{"formula": "Rb3Dy3HfSe8", "space_group": "R-3m", "property": "effective masses", "method": {"name": "r²SCAN+rVV10 without spin–orbit coupling or phonons, as the bare bands' conductivity masses, averaged over each edge's carriers at 300 K", "program": "Our DFT code and BoltzTraP2 26.3.1", "known_error": "We have no test with 4f electrons in the core, and in our tests against HSE06 with spin–orbit coupling, r²SCAN's mean masses were 8% off for the electrons of 12 semiconductors and 13% off for the holes of nine, which were mostly too light."}, "notes": ["A carrier's mass is the harmonic mean over directions.", "The distance to the next band is the least at one k-point, among the states within 0.1 eV of the edge.", "Real 4f levels, which are left out, can lie within the gap, and then take the place of a band edge.", "Spin–orbit coupling splits a degenerate valence top, and can make the holes' density-of-states mass lighter.", "The remaining notes are on the crystal's structure and ground state.", "Dy is calculated as trivalent, with its 4f electrons held in the core, so their moment and levels are left out. Its PAW file is pslibrary's, regenerated with an added f projector that was set by agreement with VASP.", "The gap in r²SCAN+rVV10 is typically 20 to 30% too narrow, by our tests.", "With spin–orbit coupling a gap in r²SCAN+rVV10 is usually too narrow, so it needn't be nearer the real one than the gap without.", "The ground state's values with spin–orbit coupling are our DFT code's without it, plus the changes that VASP finds in r²SCAN, since our DFT code can't add it with our PAW files that hold 4f electrons in the core."], "caution": "The crystal's structure or ground state is in some doubt; see the notes after the results.", "values": {"electron_mass_mₑ": 0.61, "electron_masses_by_direction_mₑ": {"in the ab plane": 0.47, "along c": 1.4}, "electron_density_of_states_mass_mₑ": 0.63, "effective_density_of_conduction_states_at_300_K_per_cm3": 1.2e+19, "conduction_bottom_at": "Γ", "distance_to_the_next_conduction_band_eV": 0.2, "hole_mass_mₑ": 0.68, "hole_masses_by_direction_mₑ": {"in the ab plane": 0.47, "along c": 7.9}, "hole_density_of_states_mass_mₑ": 1.6, "effective_density_of_valence_states_at_300_K_per_cm3": 5.2e+19, "valence_top_at": "Γ", "distance_to_the_next_valence_band_eV": 0.0}, "structure": {"cell": {"a": 8.162, "c": 24.14}, "sites": [["Rb", "9d", 0.5, 0, 0.5], ["Dy", "9e", 0.5, 0, 0], ["Hf", "3a", 0, 0, 0], ["Se", "6c", 0, 0, 0.2677], ["Se", "18h", 0.1585, 0.8415, 0.0633]], "relaxed_in": "r²SCAN+rVV10", "starting_structure": "a calculated one from the Alexandria database"}, "ground_state": {"method": "r²SCAN+rVV10", "program": "our DFT code", "energy_above_hull_meV_per_atom": 6, "magnetic_order_without_4f_moments": "none"}, "notes_on_the_results": {"notes": ["Two bands meet at the valence top, to within 5 meV.", "The remaining notes are on the crystal's structure and ground state.", "The ground state's band edges weren't searched for again with spin–orbit coupling, so its gap with that may be too wide."]}, "run_times": {"this_property": ["Our DFT code, r²SCAN+rVV10 single point with band energies, 6 runs (15 atoms, 25 k-points): from 5 s (bands at 19 k-points) to 43 s (bands at 320 k-points) on 16 vCPUs, summing to 2.5 min.", "BoltzTraP2, band interpolation and Boltzmann transport (15 atoms, 6 bands, 338 irreducible k-points): 8 s on 4 vCPUs (Intel Xeon).", "Together these used 41 vCPU-minutes."]}}